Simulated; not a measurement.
{"fragment": "Al(CH3O)", "formula": "AlCH3O", "face": "D0₂₃-ZrAl₃(110)", "about": "Part of a network of reactions for the thermal atomic layer deposition of ZrAl3 on itself. The slab was cut from the crystal at rev-vdW-DF2's lattice (a = 4.007, c = 17.296 Å), and is 8.6 Å thick, with its lowest 57% of atoms held and Al outermost. In rev-vdW-DF2 it had the lowest surface energy of 26 endings of 5 low-index faces that aren't polar, each in its smallest cell, at chemical potentials midway between those of the film's equilibria with its two neighbouring solids. In rev-vdW-DF2's tests of this slab with Cl, CO and an adatom, a finer k-mesh than the energies' moved an energy of adsorption by up to 0.03 eV (1.9%), a wider cell (where the site was the same) by 0.01 eV (0.7%), and more held layers by 0.05 eV (3.6%), where the percentages are of those energies' mean size. The film is taken to be this form of the crystal, though it may grow in another, or be amorphous.", "method": "Plane-wave PAW DFT. rev-vdW-DF2 made the structures and vibrations, from starts that learned potentials proposed, and r²SCAN+rVV10, optB88-vdW and RPBE are single points on those structures. optB88-vdW is close kin to rev-vdW-DF2, so their agreement shows little, and RPBE has no dispersion, so it binds large fragments too weakly. A star marks what is adsorbed. Each fragment is alone in its cell on a clean face, where a film that grows is crowded and rough. Energies are electronic, with no zero-point energy unless they say so. The slab is Al66Zr18, with its lowest 48 atoms held, in a cell of 1.47 nm² by 27.5 Å, with a dipole correction. Its k-mesh is 2×2 shifted for structures and 3×3 shifted for energies, which are extrapolated from a Gaussian smearing of 0.2 eV. Each energy had a search for lower electronic states. rev-vdW-DF2's also tested for a magnet, and the other methods have spin only where it found one. Free molecules and solids were relaxed in rev-vdW-DF2 too, in cells and meshes of their own, and each method has one cutoff for them and the slab. Atoms count as bonded within 1.22 times the sum of their covalent radii plus 0.1 Å, and hollows of different stacking aren't told apart. Wavenumbers are with the slab held still, so by the reduced mass the stretch of a bond to one of its atoms is too low, by up to about half where that atom is much the lighter.", "search": "The learned potential PET-MAD relaxed 112 starts, which were made by docking it at random sites. It then tried 64 changes to the lowest. Another learned potential relaxed 144 more starts. DFT relaxed 5 of the proposed structures.", "known_errors": ["Against 9 binding energies of H, O and small molecules on Ru, Rh and Ir, derived from measurements, the mean absolute error was 0.33 eV (29% of the mean size) in rev-vdW-DF2, 0.49 (43%) in r²SCAN+rVV10, 0.33 (29%) in optB88-vdW and 0.29 (25%) in RPBE. In rev-vdW-DF2, all of them were too strong. RPBE's error is mostly that of NH₃ and two alkanes, which it binds too weakly or not at all. In rev-vdW-DF2, 7 differences between them of over 0.2 eV (0.61 on average) were 25% off, and 100% had the right sign. So rev-vdW-DF2 missed our pass mark (0.2 eV and 25%, with differences under 50% off and 85% right in sign). Trends between faces are barely tested. No measured case had a halogen, a precursor or a large ligand, or was on Mo or a compound.", "In all 26 whole reactions that were checked against tabulated enthalpies (of metal halides, carbonyls and RuO₄), all four methods put the way from the gaseous precursor to the film too far uphill, by a mean 1.6 to 1.9 eV a molecule (47% to 57% of the mean size). Their spread doesn't show this error, and how it's shared among the steps is unknown.", "A random 75 early fragments were searched again, about three times as hard and from another seed. In rev-vdW-DF2 that found a state over 0.1 eV lower (3% of a mean formation energy) in 6 of them, by at most 0.8 eV. The larger ones among them had had about 50 to 65 starts on PET-MAD, where later ones have 112."], "first_starts_that_became_something_else_on_PET-MAD": {"Al* + CH3O*": 1}, "formation_energy_eV": {"reaction": "Al(solid) + CH4(g) + H2O(g) → Al(CH3O)* + 1.5 H2(g)", "rev-vdW-DF2": -0.16, "r²SCAN+rVV10": -0.09, "optB88-vdW": -0.31, "RPBE": 0.48, "range": "0.79 eV, 304% of their mean size (0.22 eV without RPBE)", "signs": "differ, but only by RPBE's"}, "in_rev-vdW-DF2": {"bonded": "Al to 4 Al and 1 Zr; O to 1 Al", "bonds_to_the_slab_Å": {"Al1–Al(s)": [2.53, 2.56, 2.71, 2.85], "Al1–Zr(s)": [3.44], "O6–Al(s)": [1.97]}, "own_bonds_Å": {"C2–H3": 1.1, "C2–H4": 1.1, "C2–H5": 1.1, "Al1–O6": 1.85, "C2–O6": 1.44}, "bader_charge_e": -0.43, "bader_charges_e": {"Al1": 0.53, "C2": 0.46, "H3": 0.02, "H4": 0.03, "H5": 0.01, "O6": -1.48}, "work_function_eV": {"clean": 4.21, "with_it": 3.81}, "d_band_centre_of_the_bonded_atoms_when_clean_eV": 1.24, "largest_move_of_a_slab_atom_Å": 0.53, "poses_and_their_eV_above_it_on_the_structures_mesh": [["Al to 4 Al and 1 Zr; O to 1 Al", 0.0], ["Al to 5 Al; O to 1 Al", 0.0], ["Al to 3 Al and 1 Zr; O to 1 Al", 0.03], ["Al to 4 Al and 1 Zr", 0.16]], "structure_Å": "Al1 0.00 0.00 0.89; C2 1.85 -1.36 2.80; H3 1.18 -1.02 3.60; H4 2.89 -1.20 3.11; H5 1.69 -2.44 2.62; O6 1.59 -0.61 1.60; Zr(s) 1.85 1.72 -1.44; Al(s) 0.06 -0.47 -1.60; Al(s) -2.58 0.15 0.08; Al(s) -0.60 2.36 0.09; Al(s) 2.52 -0.89 -0.11"}, "run_times": ["a search for a fragment's poses with the learned potential PET-MAD (90 atoms): 699 s on 16 vCPUs (AMD EPYC).", "relaxations with a learned potential, and not DFT (90 atoms): 30 s on one shared H100.", "rev-vdW-DF2 relaxation of a slab, 6 runs (84 to 90 atoms): 34 to 452 s each on 16 vCPUs (AMD EPYC, Intel Xeon).", "rev-vdW-DF2 single point on a slab, with a search for lower electronic states, 4 runs (84 to 90 atoms): 20 to 594 s each on 16 vCPUs (AMD EPYC, Intel Xeon).", "r²SCAN+rVV10 single point on a slab, with a search for lower electronic states, 2 runs (84 to 90 atoms): 112 to 178 s each on 16 vCPUs (AMD EPYC).", "optB88-vdW single point on a slab, with a search for lower electronic states, 2 runs (84 to 90 atoms): 71 to 93 s each on 16 vCPUs (AMD EPYC, Intel Xeon).", "RPBE single point on a slab, with a search for lower electronic states, 2 runs (84 to 90 atoms): 30 to 72 s each on 16 vCPUs (AMD EPYC, Intel Xeon).", "rev-vdW-DF2 force constants of an adsorbate by finite differences in the DFT code (90 atoms): 2,131 s on 16 vCPUs (Intel Xeon)."]}